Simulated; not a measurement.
{"formula": "Gd3CdAlS7", "space_group": "P6_3", "property": "phonon spectrum", "method": {"name": "harmonic phonons by finite displacements in r²SCAN", "program": "The DFT code for the forces and phonopy 4.13 for the interpolation, with our own scripts for the force constants and sums", "known_error": "In our tests of r²SCAN on magnetic insulators, mostly with a U, the highest optical frequency at Γ, without any longitudinal shift, was typically 1% from the measured one and at worst 35% (17 crystals), and the entropy, which lacks the spins' part, up to 22% too low (4)."}, "notes": ["The force constants are from frozen waves at 8 distinct wavevectors, on a superlattice that is at least 12 Å across.", "Its magnetic state has less symmetry than its space group, as has any distortion that comes with it, which can split modes, and where it makes two kinds of one named point, the softer is listed.", "The LO–TO splitting is from Born charges and ε∞ found by perturbation theory with PBEsol, on the crystal as relaxed in PBEsol, so the longitudinal modes and the highest frequency are less sure than the rest.", "The optical frequencies at Γ are without the shift of the longitudinal modes.", "The sums over the modes are given whether or not the crystal survives to each temperature, and leave out anharmonicity, thermal expansion and the spins' part.", "An instability between the calculated wavevectors could be missed, as could a weak one to a uniform strain.", "The Debye temperature is that of a Debye spectrum with the same mean frequency, and can lie far from the usual one, which rests on the sound waves.", "The dispersion's lines are in the reciprocal axes of the conventional cell, and run from Γ up to the wave that doubles the primitive cell. A point with * is interpolated, which is least sure for the lowest branches, and can make a real mode imaginary. At ζ = 0 the longitudinal modes have their shift for that direction. The moments make some equivalent directions unlike. Each line is only one of those, and its indices don't say which.", "The remaining notes are on the crystal's structure and ground state.", "The gap in r²SCAN is typically 20 to 30% too narrow, by our tests.", "r²SCAN can choose the wrong magnetic order, or give one to a crystal that really has none."], "caution": "The crystal's structure or ground state is in some doubt; see the notes after the results.", "values": {"has_imaginary_modes": false, "highest_frequency_cm-1": 474, "optical_frequencies_at_gamma_cm-1": [46, 63, 67, 67, 73, 73, 75, 79, 79, 80, 80, 85, 86, 86, 99, 99, 113, 113, 121, 134, 135, 137, 137, 145, 145, 160, 169, 172, 174, 174, 190, 190, 199, 199, 199, 202, 202, 204, 205, 217, 217, 217, 223, 223, 230, 230, 230, 230, 254, 254, 257, 257, 265, 266, 272, 272, 272, 289, 293, 293, 295, 351, 354, 426, 426, 440, 440, 457, 461], "highest_longitudinal_frequency_at_gamma_cm-1": 473, "frequencies_at_zone_boundary_cm-1": {"M": [40, 42, 47, 49, 58, 60, 64, 70, 73, 74, 76, 80, 81, 82, 84, 85, 88, 95, 96, 103, 115, 127, 128, 134, 137, 142, 148, 149, 167, 169, 177, 177, 179, 187, 188, 192, 192, 197, 199, 205, 206, 207, 217, 218, 225, 226, 230, 234, 236, 242, 242, 246, 249, 249, 263, 270, 270, 275, 281, 285, 286, 289, 295, 297, 352, 353, 426, 437, 441, 445, 458, 460], "A": [50, 50, 56, 56, 60, 60, 61, 61, 66, 66, 78, 78, 81, 81, 90, 90, 97, 97, 108, 108, 111, 111, 121, 121, 143, 143, 147, 147, 166, 166, 167, 167, 187, 187, 197, 197, 199, 199, 204, 204, 212, 212, 214, 214, 214, 214, 228, 228, 238, 238, 239, 239, 259, 259, 259, 259, 276, 276, 282, 282, 287, 287, 291, 291, 360, 360, 433, 433, 433, 433, 473, 473], "L": [51, 51, 59, 59, 61, 61, 64, 64, 68, 68, 74, 74, 82, 82, 90, 90, 97, 97, 105, 105, 114, 114, 118, 118, 145, 145, 147, 147, 164, 164, 179, 179, 188, 188, 194, 194, 197, 197, 201, 201, 208, 208, 213, 213, 221, 221, 224, 224, 234, 234, 242, 242, 256, 256, 261, 261, 274, 274, 283, 283, 287, 287, 292, 292, 360, 360, 433, 433, 434, 434, 470, 470]}, "dispersion_cm-1": {"(ζ, 0, 0)": {"ζ = 0": [0, 0, 0, 46, 63, 67, 67, 73, 74, 75, 79, 79, 80, 80, 85, 86, 86, 99, 99, 113, 113, 121, 134, 135, 137, 145, 145, 148, 160, 169, 172, 174, 182, 190, 190, 199, 199, 199, 202, 204, 205, 212, 217, 217, 223, 223, 228, 230, 230, 230, 247, 254, 257, 257, 265, 266, 272, 272, 272, 272, 289, 293, 295, 296, 351, 354, 426, 440, 440, 440, 457, 461], "ζ = 1/4*": [24, 26, 39, 49, 60, 63, 65, 68, 73, 76, 76, 79, 81, 82, 85, 86, 87, 96, 98, 110, 114, 122, 133, 135, 137, 143, 146, 150, 162, 170, 173, 176, 180, 187, 191, 195, 196, 197, 200, 205, 207, 211, 215, 216, 224, 226, 229, 231, 233, 234, 244, 250, 253, 255, 263, 268, 269, 273, 276, 280, 289, 292, 295, 296, 352, 354, 426, 438, 441, 443, 457, 461], "ζ = 1/2": [40, 42, 47, 49, 58, 60, 64, 70, 73, 74, 76, 80, 81, 82, 84, 85, 88, 95, 96, 103, 115, 127, 128, 134, 137, 142, 148, 149, 167, 169, 177, 177, 179, 187, 188, 192, 192, 197, 199, 205, 206, 207, 217, 218, 225, 226, 230, 234, 236, 242, 242, 246, 249, 249, 263, 270, 270, 275, 281, 285, 286, 289, 295, 297, 352, 353, 426, 437, 441, 445, 458, 460]}, "(ζ, ζ, 0)": {"ζ = 0": [0, 0, 0, 46, 63, 67, 67, 73, 74, 75, 79, 79, 80, 80, 85, 86, 86, 99, 99, 113, 113, 121, 134, 135, 137, 145, 145, 148, 160, 169, 172, 174, 182, 190, 190, 199, 199, 199, 202, 204, 205, 212, 217, 217, 223, 223, 228, 230, 230, 230, 247, 254, 257, 257, 265, 266, 272, 272, 272, 272, 289, 293, 295, 296, 351, 354, 426, 440, 440, 440, 457, 461], "ζ = 1/3*": [46, 48, 48, 51, 55, 55, 64, 64, 74, 77, 77, 77, 83, 83, 83, 89, 89, 93, 101, 101, 108, 125, 132, 132, 141, 143, 143, 148, 168, 173, 173, 180, 180, 187, 190, 190, 195, 195, 198, 203, 204, 204, 220, 224, 224, 229, 232, 232, 235, 241, 241, 247, 247, 248, 264, 264, 277, 277, 280, 281, 287, 292, 292, 298, 353, 353, 426, 439, 439, 445, 459, 459], "ζ = 1/2": [40, 42, 47, 49, 58, 60, 64, 70, 73, 74, 76, 80, 81, 82, 84, 85, 88, 95, 96, 103, 115, 127, 128, 134, 137, 142, 148, 149, 167, 169, 177, 177, 179, 187, 188, 192, 192, 197, 199, 205, 206, 207, 217, 218, 225, 226, 230, 234, 236, 242, 242, 246, 249, 249, 263, 270, 270, 275, 281, 285, 286, 289, 295, 297, 352, 353, 426, 437, 441, 445, 458, 460]}, "(0, 0, ζ)": {"ζ = 0": [0, 0, 0, 46, 63, 67, 67, 73, 73, 75, 79, 79, 80, 80, 85, 86, 86, 99, 99, 113, 113, 121, 134, 137, 137, 139, 145, 145, 162, 169, 174, 174, 190, 190, 191, 199, 199, 202, 202, 204, 205, 217, 217, 217, 223, 223, 229, 229, 230, 230, 234, 254, 254, 257, 257, 265, 272, 272, 272, 273, 293, 293, 295, 299, 353, 354, 426, 426, 440, 440, 461, 473], "ζ = 1/4*": [33, 34, 51, 59, 59, 62, 63, 67, 68, 73, 77, 77, 79, 80, 83, 85, 86, 103, 106, 111, 112, 113, 132, 134, 140, 141, 145, 147, 161, 161, 168, 183, 185, 191, 195, 195, 200, 201, 201, 203, 207, 214, 214, 216, 219, 223, 227, 229, 231, 236, 236, 251, 253, 254, 255, 262, 272, 275, 279, 284, 289, 289, 294, 295, 357, 357, 428, 428, 438, 438, 466, 474], "ζ = 1/2": [50, 50, 56, 56, 60, 60, 61, 61, 66, 66, 78, 78, 81, 81, 90, 90, 97, 97, 108, 108, 111, 111, 121, 121, 143, 143, 147, 147, 166, 166, 167, 167, 187, 187, 197, 197, 199, 199, 204, 204, 212, 212, 214, 214, 214, 214, 228, 228, 238, 238, 239, 239, 259, 259, 259, 259, 276, 276, 282, 282, 287, 287, 291, 291, 360, 360, 433, 433, 433, 433, 473, 473]}}, "density_of_states": {"bin_width_cm-1": 25, "percent_of_modes": [0, 3, 12, 11, 6, 8, 4, 10, 10, 9, 7, 9, 0, 0, 3, 0, 0, 6, 3]}, "mean_frequency_cm-1": 197, "mean_frequency_by_element_cm-1": {"Gd": 95, "Cd": 107, "Al": 331, "S": 234}, "debye_temperature_of_the_mean_frequency_K": 378, "widest_gap_cm-1": 66, "branch_groups": [{"branches": 28, "range_cm-1": [0, 150], "kinetic_energy_percent": {"Gd": 58, "Cd": 19, "S": 19}}, {"branches": 36, "range_cm-1": [160, 299], "kinetic_energy_percent": {"S": 90}}, {"branches": 2, "range_cm-1": [351, 360], "kinetic_energy_percent": {"S": 99}}, {"branches": 4, "range_cm-1": [426, 445], "kinetic_energy_percent": {"Al": 56, "S": 43}}, {"branches": 2, "range_cm-1": [457, 474], "kinetic_energy_percent": {"Al": 63, "S": 37}}], "zero_point_energy_meV_per_atom": 36.6, "vibrational_free_energy_meV_per_atom": {"50 K": 36, "100 K": 32, "200 K": 14, "298 K": -14, "600 K": -142, "1000 K": -370}, "vibrational_entropy_J_per_K_mol_atoms": {"50 K": 3.7, "100 K": 10.8, "200 K": 23.0, "298 K": 31.7, "600 K": 48.3, "1000 K": 60.9}, "isochoric_heat_capacity_J_per_K_mol_atoms": {"50 K": 6.7, "100 K": 14.1, "200 K": 20.6, "298 K": 22.8, "600 K": 24.4, "1000 K": 24.7}, "isochoric_specific_heat_at_298_K_J_per_g_K": 0.327, "mean_on_site_force_constant_N_per_m": {"Gd": 108, "Cd": 96, "Al": 206, "S": 116}, "rms_displacement_along_one_axis_at_298_K_Å": {"Gd": 0.095, "Cd": 0.099, "Al": 0.09, "S": 0.092}, "rms_displacement_along_one_axis_at_0_K_Å": {"Gd": 0.037, "Cd": 0.041, "Al": 0.051, "S": 0.052}, "rms_displacement_by_axis_at_298_K_Å": {"Gd": {"c": 0.094, "perpendicular to c": 0.096}, "Cd": {"c": 0.09, "perpendicular to c": 0.103}, "Al": {"c": 0.078, "perpendicular to c": 0.095}, "S": {"c": 0.091, "perpendicular to c": 0.093}}}, "structure": {"cell": {"a": 9.806, "c": 6.263}, "sites": [["Gd", "6c", 0.1525, 0.3818, 0], ["Cd", "2a", 0, 0, 0.316], ["Al", "2b", "1/3", "2/3", 0.4234], ["S", "2b", "1/3", "2/3", 0.7835], ["S", "6c", 0.0957, 0.5734, 0.2683], ["S", "6c", 0.1104, 0.2556, 0.5837]], "relaxed_in": "r²SCAN", "starting_structure": "a calculated one from the Materials Project"}, "ground_state": {"method": "r²SCAN", "program": "dft", "energy_above_hull_meV_per_atom": 46, "magnetic_order": "antiferromagnetic", "kind_of_order_is_decided_in_this_method": false}, "notes_on_the_results": {"notes": ["The zone's boundary is listed only where a wave doubles the cell. The softest mode there has 67% of its kinetic energy on Gd, 18% on S and 15% on Cd, and moves the atoms mostly perpendicular to c. Gd moves furthest.", "The forces are those of its calculated antiferromagnetic order at 0 K.", "The remaining notes are on the crystal's structure and ground state.", "The magnetic order is undecided, since the lowest states are too close to rank with confidence."]}, "run_times": {"this_property": ["r²SCAN single point, 327 runs (spin-polarised): from 50 s (24 atoms, 64 k-points) to 3.4 min (48 atoms, 32 k-points) on 16 vCPUs, summing to 11 h.", "PBEsol single point, 2 runs (24 atoms, spin-polarised): 23 s (36 k-points) and 52 s (80 k-points) on 16 vCPUs (AMD EPYC).", "PBEsol relaxation (24 atoms, 36 k-points, spin-polarised, 7 steps): 51 s on 16 vCPUs (AMD EPYC).", "PBEsol single point with band energies, 2 runs (24 atoms, 80 k-points, spin-polarised): 96 s (bands at 82 k-points) and 98 s (bands at 109 k-points) on 16 vCPUs (AMD EPYC).", "PBEsol DFPT permittivity and Born charges with their ground state (24 atoms, 48 k-points, further k-points of its own for the field's response, spin-polarised): 3.6 min on 16 vCPUs (AMD EPYC).", "phonopy, phonon spectrum and thermal properties from given force constants (24 atoms): 5 s on 4 vCPUs (AMD EPYC).", "phonopy, phonon density of states from given force constants (24 atoms): 3 s on 4 vCPUs (AMD EPYC).", "phonopy, phonon dispersion from given force constants (24 atoms): 2 s on 4 vCPUs (AMD EPYC).", "Together these used 175 vCPU-hours."]}}